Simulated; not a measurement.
{"series": "Ions by the loss of I from GaBrₙI, in the gas", "what_changes": "the number of Br ligands, n", "about": "These values are gathered from the members' own records, and the series may have further members that aren't given here. A pair of members is compared in the methods that have both. The methods disagree on it if two put it in opposite orders, each by more than any stated margin, and it's otherwise too close to tell if one is within that margin. Signs are counted likewise. A percentage is null where the mean size is within the margin. Agreement between methods doesn't show that they're right.", "quantities": [{"quantity": "the threshold at 0 K of dissociative attachment, with the electron on what is lost, in eV", "methods_and_checks": ["A threshold is the least energy that an electron has to bring for the parts at rest, with no barrier or resonance calculated, and a negative one means that the step gives out energy. Single points in PySCF, in a triple-zeta basis with diffuse functions (quadruple zeta for CCSD(T)), on ωB97X-D3(BJ) structures, with a shared spin–orbit shift and, unless the value is vertical, zero-point energy. A member may never have been made. Each ion has the lowest form that any start reached. Other isomers weren't searched for, and may lie lower. Thresholds of attachment aren't checked against measurements."], "members": [{"member": "e⁻ + GaI → Ga + I⁻", "ωB97M-V": 0.42, "PBE0-D3(BJ)": 0.52, "r²SCAN-D4": 0.51, "B2GP-PLYP-D3(BJ)": 0.6, "CCSD(T)": 0.43}, {"member": "e⁻ + GaBrI → GaBr + I⁻", "ωB97M-V": -2.11, "PBE0-D3(BJ)": -1.88, "r²SCAN-D4": -1.83, "B2GP-PLYP-D3(BJ)": -1.91, "CCSD(T)": -2.09}, {"member": "e⁻ + GaBr2I → GaBr2 + I⁻", "ωB97M-V": -0.18, "PBE0-D3(BJ)": -0.13, "r²SCAN-D4": -0.2, "B2GP-PLYP-D3(BJ)": -0.03, "CCSD(T)": -0.1}], "agreement": {"margin": 0.05, "all methods": {"on_each_member's_sign": {"agree": 2, "disagree": 0, "too_close_to_tell": 1}, "on_each_pair's_order": {"agree": 3, "disagree": 0}}, "PBE0-D3(BJ) against ωB97M-V": {"on_each_member's_sign": {"agree": 3, "disagree": 0}, "on_each_pair's_order": {"agree": 3, "disagree": 0}, "mean_difference": 0.127, "mean_absolute_difference_as_percent_of_the_mean_size": 14.0, "mean_absolute_difference_in_changes_between_members_as_percent_of_their_mean_size": 7.1}, "r²SCAN-D4 against ωB97M-V": {"on_each_member's_sign": {"agree": 3, "disagree": 0}, "on_each_pair's_order": {"agree": 3, "disagree": 0}, "mean_difference": 0.117, "mean_absolute_difference_as_percent_of_the_mean_size": 14.4, "mean_absolute_difference_in_changes_between_members_as_percent_of_their_mean_size": 11.9}, "B2GP-PLYP-D3(BJ) against ωB97M-V": {"on_each_member's_sign": {"agree": 2, "disagree": 0, "too_close_to_tell": 1}, "on_each_pair's_order": {"agree": 3, "disagree": 0}, "mean_difference": 0.177, "mean_absolute_difference_as_percent_of_the_mean_size": 19.6, "mean_absolute_difference_in_changes_between_members_as_percent_of_their_mean_size": 2.0}, "CCSD(T) against ωB97M-V": {"on_each_member's_sign": {"agree": 3, "disagree": 0}, "on_each_pair's_order": {"agree": 3, "disagree": 0}, "mean_difference": 0.0367, "mean_absolute_difference_as_percent_of_the_mean_size": 4.1, "mean_absolute_difference_in_changes_between_members_as_percent_of_their_mean_size": 2.8}}}, {"quantity": "the threshold at 0 K of dissociative ionisation, in eV", "methods_and_checks": ["A threshold is the least energy that an electron has to bring for the parts at rest, with no barrier or resonance calculated, and a negative one means that the step gives out energy. Single points in PySCF, in a triple-zeta basis with diffuse functions (quadruple zeta for CCSD(T)), on ωB97X-D3(BJ) structures, with a shared spin–orbit shift and, unless the value is vertical, zero-point energy. A member may never have been made. Each ion has the lowest form that any start reached. Other isomers weren't searched for, and may lie lower. The check that follows covers only the members that are marked as within it. On 16 measured thresholds of dissociative ionisation (of halomethanes, three hydrides and three carbonyls), ωB97M-V is off by a mean of 0.25 eV (2.1%), which passes the limit of 3% that was set beforehand, as do its trends."], "members": [{"member": "e⁻ + GaI → Ga⁺ + I + 2 e⁻", "ωB97M-V": 9.26, "PBE0-D3(BJ)": 9.53, "r²SCAN-D4": 9.68, "B2GP-PLYP-D3(BJ)": 9.46, "CCSD(T)": 9.35}, {"member": "e⁻ + GaBrI → GaBr⁺ + I + 2 e⁻", "ωB97M-V": 10.41, "PBE0-D3(BJ)": 10.61, "r²SCAN-D4": 10.72, "B2GP-PLYP-D3(BJ)": 10.54, "CCSD(T)": 10.48}, {"member": "e⁻ + GaBr2I → GaBr2⁺ + I + 2 e⁻", "ωB97M-V": 10.57, "PBE0-D3(BJ)": 10.69, "r²SCAN-D4": 10.75, "B2GP-PLYP-D3(BJ)": 10.66, "CCSD(T)": 10.64}], "agreement": {"margin": 0.05, "all methods": {"on_each_member's_sign": {"agree": 3, "disagree": 0}, "on_each_pair's_order": {"agree": 2, "disagree": 0, "too_close_to_tell": 1}}, "PBE0-D3(BJ) against ωB97M-V": {"on_each_member's_sign": {"agree": 3, "disagree": 0}, "on_each_pair's_order": {"agree": 3, "disagree": 0}, "mean_difference": 0.197, "mean_absolute_difference_as_percent_of_the_mean_size": 2.0, "mean_absolute_difference_in_changes_between_members_as_percent_of_their_mean_size": 11.5}, "r²SCAN-D4 against ωB97M-V": {"on_each_member's_sign": {"agree": 3, "disagree": 0}, "on_each_pair's_order": {"agree": 2, "disagree": 0, "too_close_to_tell": 1}, "mean_difference": 0.303, "mean_absolute_difference_as_percent_of_the_mean_size": 3.0, "mean_absolute_difference_in_changes_between_members_as_percent_of_their_mean_size": 18.3}, "B2GP-PLYP-D3(BJ) against ωB97M-V": {"on_each_member's_sign": {"agree": 3, "disagree": 0}, "on_each_pair's_order": {"agree": 3, "disagree": 0}, "mean_difference": 0.14, "mean_absolute_difference_as_percent_of_the_mean_size": 1.4, "mean_absolute_difference_in_changes_between_members_as_percent_of_their_mean_size": 8.4}, "CCSD(T) against ωB97M-V": {"on_each_member's_sign": {"agree": 3, "disagree": 0}, "on_each_pair's_order": {"agree": 3, "disagree": 0}, "mean_difference": 0.0767, "mean_absolute_difference_as_percent_of_the_mean_size": 0.8, "mean_absolute_difference_in_changes_between_members_as_percent_of_their_mean_size": 1.5}}}, {"quantity": "the threshold at 0 K of dissociative attachment, with the electron on what remains, in eV", "methods_and_checks": ["A threshold is the least energy that an electron has to bring for the parts at rest, with no barrier or resonance calculated, and a negative one means that the step gives out energy. Single points in PySCF, in a triple-zeta basis with diffuse functions (quadruple zeta for CCSD(T)), on ωB97X-D3(BJ) structures, with a shared spin–orbit shift and, unless the value is vertical, zero-point energy. A member may never have been made. Each ion has the lowest form that any start reached. Other isomers weren't searched for, and may lie lower. Thresholds of attachment aren't checked against measurements."], "members": [{"member": "e⁻ + GaI → Ga⁻ + I", "note": "One determinant may give only part of the spin–orbit lowering of the free Ga⁻, so thresholds that produce it may be too high.", "ωB97M-V": 3.17, "PBE0-D3(BJ)": 3.16, "r²SCAN-D4": 3.09, "B2GP-PLYP-D3(BJ)": 3.34, "CCSD(T)": 3.12}, {"member": "e⁻ + GaBrI → GaBr⁻ + I", "ωB97M-V": 0.53, "PBE0-D3(BJ)": 0.71, "r²SCAN-D4": 0.74, "B2GP-PLYP-D3(BJ)": 0.72, "CCSD(T)": 0.54}, {"member": "e⁻ + GaBr2I → GaBr2⁻ + I", "ωB97M-V": -0.42, "PBE0-D3(BJ)": -0.2, "r²SCAN-D4": -0.19, "B2GP-PLYP-D3(BJ)": -0.19, "CCSD(T)": -0.32}], "agreement": {"margin": 0.05, "all methods": {"on_each_member's_sign": {"agree": 3, "disagree": 0}, "on_each_pair's_order": {"agree": 3, "disagree": 0}}, "PBE0-D3(BJ) against ωB97M-V": {"on_each_member's_sign": {"agree": 3, "disagree": 0}, "on_each_pair's_order": {"agree": 3, "disagree": 0}, "mean_difference": 0.13, "mean_absolute_difference_as_percent_of_the_mean_size": 10.0, "mean_absolute_difference_in_changes_between_members_as_percent_of_their_mean_size": 6.4}, "r²SCAN-D4 against ωB97M-V": {"on_each_member's_sign": {"agree": 3, "disagree": 0}, "on_each_pair's_order": {"agree": 3, "disagree": 0}, "mean_difference": 0.12, "mean_absolute_difference_as_percent_of_the_mean_size": 12.6, "mean_absolute_difference_in_changes_between_members_as_percent_of_their_mean_size": 8.6}, "B2GP-PLYP-D3(BJ) against ωB97M-V": {"on_each_member's_sign": {"agree": 3, "disagree": 0}, "on_each_pair's_order": {"agree": 3, "disagree": 0}, "mean_difference": 0.197, "mean_absolute_difference_as_percent_of_the_mean_size": 14.3, "mean_absolute_difference_in_changes_between_members_as_percent_of_their_mean_size": 1.7}, "CCSD(T) against ωB97M-V": {"on_each_member's_sign": {"agree": 3, "disagree": 0}, "on_each_pair's_order": {"agree": 3, "disagree": 0}, "mean_difference": 0.02, "mean_absolute_difference_as_percent_of_the_mean_size": 3.9, "mean_absolute_difference_in_changes_between_members_as_percent_of_their_mean_size": 4.2}}}]}